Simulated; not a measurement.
{"formula": "MgCd2S3", "space_group": "Imm2", "property": "point defect", "of": {"defect": "Cd on Mg's site"}, "method": {"name": "HSE06 supercell at one k-point, with the atoms held where r²SCAN left them after a search in PBEsol, and corrected for its size", "program": "VASP 6.6.1, with our DFT code for the band gap and the permittivities, and pydefect 0.10.1 for the correction", "known_error": "This sort of defect wasn't checked systematically, but donors' levels deeper than 0.1 eV were 0.3 eV from measured ones on average, and anion vacancies' 0.5 eV."}, "notes": ["Charges from +2 to −2 were calculated, in a supercell of 48 atoms whose images lie 10.1 Å apart. There, at one mean-value k-point, away from Γ, VASP relaxed 16 defect structures with PBEsol, and then, with r²SCAN, the best at each charge that the defect held. A relaxation stops, often at its first step in the second functional, once it is predicted to gain under 4 meV more in the first or 8 meV in the second, and that gain is counted. One that runs out of steps may have up to 50 meV left. The size correction (after Kumagai and Oba) uses a static permittivity of 7.9 to 8.0 by axis.", "An electron that might trap itself beside it wasn't sought. Only the nearest neighbours are listed, so longer bonds may be left out.", "The remaining notes are on the crystal's structure and ground state.", "The gap in r²SCAN is typically 20 to 30% too narrow, by our tests."], "caution": "Some of these results are doubtful; see the notes after them.", "values": {"host_band_gap_eV": 2.78, "stable_charges": [0], "transition_levels": []}, "structure": {"cell": {"a": 4.107, "b": 12.308, "c": 5.796}, "sites": [["Mg", "2a", 0, 0, 0], ["Cd", "4d", 0, 0.3347, 0.0031], ["S", "2b", 0, 0.5, 0.2676], ["S", "4d", 0, 0.162, 0.2444]], "relaxed_in": "r²SCAN", "starting_structure": "a calculated one from the Alexandria database"}, "ground_state": {"method": "r²SCAN", "program": "our DFT code", "energy_above_hull_meV_per_atom": 12, "magnetic_order": "none"}, "notes_on_the_results": {"notes": ["VASP then ran HSE06 on two of the defect's structures and on the perfect cell, with the atoms held. Those are the states that were stable in r²SCAN or might become so, and the hybrid hasn't tested any other charge. The valence-band top is the perfect cell's highest level, moved by r²SCAN's step from its k-point to the true top, and the gap of 2.8 eV is HSE06's by our DFT code.", "The defect is neutral at every Fermi level, with no level found in the gap. No positive state was found to be stable in the gap (though the crossing (+2/0) lies only 0.05 eV inside the valence band). No negative state was found to be stable in the gap.", "Counting from the valence-band top, the study from r²SCAN's energies, in the same gap, has no level in the gap.", "At a charge of 0, it has 4 S at 2.55 Å, where Mg had 4 S at 2.45 Å.", "HSE06 often makes so wide a gap too narrow, by a few tenths of an eV or, in the widest, by over 2 eV, so levels may lie further from one edge or both than is given, and one just inside the true gap may be missed.", "Another form of this crystal is 5 meV per atom lower, so this one may be unstable to a distortion that this supercell can't hold."]}, "run_times": {"this_property": ["Our DFT code, r²SCAN single point (6 atoms, 64 k-points): 7 s on 4 vCPUs (AMD EPYC).", "Our DFT code, HSE06 single point (6 atoms, 72 k-points): 27 s on 16 vCPUs (AMD EPYC).", "Our DFT code, r²SCAN single point with band energies (6 atoms, 135 k-points, bands at 4 k-points): 7 s on 4 vCPUs (AMD EPYC).", "Our DFT code, r²SCAN DFPT Γ-point phonons, permittivity and Born charges with their ground state (6 atoms, 120 k-points, further k-points of its own for the field's response): 30 s on 16 vCPUs (AMD EPYC).", "pydefect, finite-size charge corrections, 15 runs: 2 to 3 s each on 4 vCPUs (AMD EPYC), summing to 34 s.", "Its runs, timed or not, include those on the perfect crystal, and the semilocal search for the defect's structures."]}}